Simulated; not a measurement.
{"formula": "Ca2SnBiN", "space_group": "P4/mmm", "property": "relaxed structure and formation energy", "method": {"name": "r²SCAN", "program": "our DFT code", "known_error": "On compounds other than oxides and halides in our tests, it missed measured formation enthalpies by 0.06 eV per atom and volumes by 1.6% on average. Its competing phases and elements may have used any of our builds. Put on one zero, their energies agreed within 0.13 meV per atom in nine of ten, but about one magnetic run in fifty ended in another state."}, "notes": ["A learned potential took the relaxation's first steps, and DFT finished it. No distortion of lower symmetry was looked for, except any that an order of spins or orbitals brings, so the crystal may be unstable against one.", "The values with spin–orbit coupling rest on a further run, with no atom moved. All the others leave it out. In our tests on six compounds, our DFT code and VASP differed by 0.01 eV per atom on average in the coupling's effect on the formation energy.", "The hull is built from a list of measured and predicted phases of these elements, in the same method. Most of those were relaxed by a learned potential and then loosely by DFT, which in a few left the potential's cell as it was.", "Without spin–orbit coupling, which lowers free atoms of Tl, Pb, Bi and Po, the cohesive energy is too high.", "The states at the Fermi level are averaged over about 0.1 eV.", "Our list of phases has no other structure of this formula, so none was compared."], "values": {"formation_energy_eV_per_atom": -0.709, "energy_above_hull_meV_per_atom": 118, "cohesive_energy_eV_per_atom": 3.61, "band_gap_eV": 0.0, "states_at_fermi_level_per_eV_per_atom": 0.2, "unenhanced_sommerfeld_coefficient_mJ_per_K2_per_mol_of_atoms": 0.46, "density_g_per_cm3": 6.08, "volume_Å3_per_atom": 23.03, "magnetic_order": "none", "formation_energy_with_spin_orbit_eV_per_atom": -0.693, "band_gap_with_spin_orbit_eV": 0.0, "states_at_fermi_level_with_spin_orbit_per_eV_per_atom": 0.2, "dimensions_of_bonding": 3, "is_polar": false, "nearest_neighbours_Å": {"Sn–N": 2.35, "Ca–N": 2.48, "Ca–Bi": 3.41}, "neighbours": {"Ca": "2 N at 2.48 Å (180° apart), 4 Sn at 3.41 Å and 4 Bi at 3.41 Å", "Sn": "2 N at 2.35 Å (180° apart), 8 Ca at 3.41 Å and 4 Bi at 3.50 Å", "Bi": "8 Ca at 3.41 Å and 4 Sn at 3.50 Å [cuboctahedron]", "N": "2 Sn at 2.35 Å and 4 Ca at 2.48 Å [NSn₂Ca₄ octahedron]"}, "shortest_distances_of_other_pairs_Å": {"Ca–Ca": 3.5}, "lowest_mixture_of_other_formulas": [{"formula": "Ca3BiN", "space_group": "Pm-3m", "share_of_atoms": 0.6, "formation_energy_eV_per_atom": -1.217, "structure_is_from": "the Materials Project"}, {"formula": "CaSnN2", "space_group": "R-3m", "share_of_atoms": 0.16, "formation_energy_eV_per_atom": -0.604, "structure_is_from": "Alexandria"}, {"formula": "Sn", "share_of_atoms": 0.16}, {"formula": "Bi", "share_of_atoms": 0.08}], "energy_above_that_mixture_meV_per_atom": 118}, "structure": {"cell": {"a": 4.953, "c": 4.694}, "sites": [["Ca", "2e", 0, 0.5, 0.5], ["Sn", "1a", 0, 0, 0], ["Bi", "1c", 0.5, 0.5, 0], ["N", "1b", 0, 0, 0.5]], "relaxed_in": "r²SCAN", "before_relaxation": {"source": "a calculated one from the Alexandria database", "space_group": "P4/mmm", "cell": {"a": 4.967, "c": 4.778}, "sites": [["Ca", "2e", 0, 0.5, 0.5], ["Sn", "1a", 0, 0, 0], ["Bi", "1c", 0.5, 0.5, 0], ["N", "1b", 0, 0, 0.5]]}}, "notes_on_the_results": {"notes": ["The formation energy is relative to fcc Ca, grey Sn, rhombohedral Bi and N₂ molecules.", "No moments survive from a start with parallel spins. The first, coarse run had moments, which died in the relaxation.", "Its electrons could fill whole bands, but these overlap the next by at least 1.03 eV."]}, "run_times": {"relaxation_and_ground_state": ["The learned potential PET-MAD, first guess at the structure, which DFT may not use (5 atoms): 13 s on 4 vCPUs (AMD EPYC).", "Our DFT code, r²SCAN single point, 4 runs (5 atoms): from 7 s (5×5×5 k-mesh, spin-polarised) to 10 s (250 k-points, spin-polarised, light settings) on 4 vCPUs (AMD EPYC), summing to 34 s.", "Our DFT code, r²SCAN relaxation, 3 runs (5 atoms, 4 steps): from 14 s (320 k-points, spin-polarised) to 16 s (700 k-points) on 4 vCPUs (AMD EPYC), summing to 44 s.", "Our DFT code, r²SCAN single point with band energies (5 atoms, 384 k-points, bands at 193 k-points): 13 s on 4 vCPUs (AMD EPYC).", "Our DFT code, r²SCAN single point with density of states (5 atoms, 192 k-points, 1,536-point k-mesh for the density of states): 8 s on 4 vCPUs (AMD EPYC).", "Our DFT code, r²SCAN+SOC single point with density of states (5 atoms, 192 k-points, 1,536-point k-mesh for the density of states): 24 s on 16 vCPUs (AMD EPYC).", "Together these used 14 vCPU-minutes."]}}